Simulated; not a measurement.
{"formula": "PtAg6Au8", "space_group": "R-3", "property": "Mössbauer parameters", "of": {"nucleus": "197Au"}, "method": {"name": "r²SCAN", "program": "dft", "known_error": "Those of linear gold(I) were 11 to 38% too small, and those of square-planar gold(III) up to 1.9 mm/s off, most of all where the measured one is near zero."}, "notes": ["Spin–orbit coupling is left out, which can move the gradients at and beside Pt and Au. In our tests it moved some heavy elements' by next to nothing, and Bi's in Bi₂Se₃ by over half.", "Where the asymmetry is near 1, the signs and Vzz's axis say little."], "structure": {"cell": {"a": 7.224, "c": 17.584}, "sites": [["Pt", "3a", 0, 0, 0], ["Ag", "18f", 0.0206, 0.2448, 0.7081], ["Au", "6c", 0, 0, 0.4195], ["Au", "18f", 0.0545, 0.8027, 0.1326]], "relaxed_in": "r²SCAN", "starting_structure": "a calculated one from the Alexandria database"}, "values": {"sites": {"Au1": {"isomer_shift_mm_per_s": null, "quadrupole_splitting_mm_per_s": -0.47, "Vzz_1e21_V_per_m2": -4.4, "asymmetry": 0, "Vzz_axis": "along c (towards a neighbouring Au)"}, "Au2": {"isomer_shift_mm_per_s": null, "quadrupole_splitting_mm_per_s": 0.99, "Vzz_1e21_V_per_m2": 8.43, "asymmetry": 0.84, "Vzz_axis": "at 57° to its shortest bond (to Au)"}}}, "ground_state": {"method": "r²SCAN", "program": "dft", "energy_above_hull_meV_per_atom": 64, "magnetic_order": "none"}, "notes_on_the_results": {"notes": ["The parameters are for atoms at rest. Velocities are for the γ ray of 77.3 keV. The splitting has the sign of eQVzz, for the ground level's tabulated quadrupole moment Q of +547 mb (Stone, IAEA, INDC(NDS)-0833, 2021). A site's number counts its element's sites in the structure's order.", "At Au1 the isomer shift comes out as +0.71 mm/s.", "At Au2 the isomer shift comes out as +0.08 mm/s.", "By Löwdin's projections in the DFT code, Au1's d orbitals hold 9.78 electrons, and dxy + dx²−y² − (dxz + dyz)/2 − dz² is +0.01, with z along the axis of Vzz; Au2's d orbitals hold 9.78 electrons, and dxy + dx²−y² − (dxz + dyz)/2 − dz² is −0.02, with z along the axis of Vzz. These counts move charge from anions to cations, so they compare only between sites with like neighbours, and to about 0.03 electron. A positive imbalance makes Vzz more positive, but uneven p orbitals, which aren't counted, often outweigh it.", "The isomer shift is against a source in Pt, from the density at the nucleus by a straight line that is fitted to the measured shifts of 12 sites. It misses those by nearly a fifth of their range, so the shift isn't given as a value."]}, "run_times": {"this_property": ["r²SCAN single point with electric field gradients (15 atoms, 9×9×9 k-mesh): 37 s on 16 vCPUs (Intel Xeon).", "r²SCAN single point with electric field gradients on a coarser k-mesh as a check (15 atoms, 7×7×7 k-mesh): 2.2 min on 4 vCPUs (Intel Xeon).", "r²SCAN single point (15 atoms, 7×7×7 k-mesh): 30 s on 16 vCPUs (Intel Xeon).", "Together these used 27 vCPU-minutes."]}}